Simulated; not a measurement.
{"guest": "Pt", "face": "CoAl(110)", "about": "Pt in place of Co, from the face inwards. That bears on whether it gathers at the face of a growing film of CoAl, or is buried in it. The face was cut from the crystal with a = 2.84 Å, with Al and Co outermost. It's the face that NiAl and RhAl have lowest in rev-vdW-DF2, and its surface energy is 5% above that of CoAl's own lowest, (210), at the middle of the film's range of chemical potentials. In r²SCAN+rVV10 a thinner clean slab has a lower magnetic state, which isn't used.", "method": "Plane-wave PAW DFT in VASP 6.6.1, with its usual datasets at 450 eV. rev-vdW-DF2 made the structures, from the proposals of the learned potential PET-MAD. RPBE, BEEF-vdW and r²SCAN+rVV10 are single points on those, with all lengths scaled to each one's own lattice. The face is an ideal one, in a small cell with no other defect, and energies are electronic unless they say otherwise. The slab is Al36Co36, 10.1 Å thick with its lowest 24 atoms held, in a cell of 0.68 nm² by 23.5 Å. Its k-mesh is 3×3 for structures and 4×4 shifted for energies, which are extrapolated from a Gaussian smearing of 0.2 eV, and have a dipole correction. The slab's runs have no spin, and each state was tested for a magnet from one start in rev-vdW-DF2. Against rev-vdW-DF2's, lengths are +1.3% in RPBE, +0.7% in BEEF-vdW, -0.7% in r²SCAN+rVV10. The guest is counted from solid Pt, and the atom that it replaces from ferromagnetic solid Co, which needn't be in equilibrium with this compound.", "search": "One Co atom was replaced in each of 3 of its planes. At each site, PET-MAD relaxed 32 starts up to 1.5 Å off the site, and DFT the lowest one or two that stayed within 2.4 Å of it and left the other atoms on theirs. Any structure in which whole planes of the film had slid was set aside, even if lower, since these values are for the unfaulted film. The guest may be lower between the atoms, on top of the face, or where a neighbour has filled the site, none of which is sought here, and nor is any barrier.", "known_errors": ["Our check against measurements, mostly quoted ones, had only lone atoms in pure metals, with no halogen and only two on a lattice site. It added the interstitials' zero-point energies. For the deepest H's energy against the enthalpy of solution in the bulk, in 14 cases (H), rev-vdW-DF2 was off by a mean 0.11 eV (24% of their mean size), and by 21% in the changes between them, which met our mark. The first figure is 42% in RPBE, 52% in BEEF-vdW and 23% in r²SCAN+rVV10. For the face's state against the deepest, beside the enthalpy of segregation, in 15 cases (C, S, Si and H), rev-vdW-DF2 was off by a mean 0.29 eV (23% of their mean size), and by 56% in the changes between them, which missed our mark. The first figure is 25% in RPBE, 25% in BEEF-vdW and 30% in r²SCAN+rVV10. Those on a lattice site were off by 0.70 eV (50%) and 0.75 eV (79%), against measurements that we had marked beforehand as weak.", "In random samples, the differences between a case's states and tops moved by a mean 0.01 eV (1% of their mean size) and at most 0.10 eV, in 174 cases, with two more k-points each way in rev-vdW-DF2. Lone atoms' formation energies then moved by a mean 0.01 eV (1% of their mean size) and at most 0.14 eV, in 171 cases. The Bader charges' grid wasn't tested.", "Our DFT code, a second code with its own datasets, differed on the energies between states and tops by a mean 0.02 eV (1% of their mean size) and at most 0.14 eV, in 122 cases, and in r²SCAN+rVV10 by a mean 0.02 eV (1% of their mean size) and at most 0.15 eV, in 122 cases. It didn't repeat the formation energies.", "On lattice sites, a larger slab moved those differences in rev-vdW-DF2 by a mean 0.11 eV (13% of their mean size) and at most 0.53 eV, in 18 cases, and the formation energies by a mean 0.09 eV (5% of their mean size) and at most 0.59 eV, in 20 cases.", "Between the atoms, a larger slab moved those differences in rev-vdW-DF2 by a mean 0.08 eV (4% of their mean size) and at most 0.37 eV, in 9 cases, and the formation energies by a mean 0.05 eV (4% of their mean size) and at most 0.20 eV, in 9 cases.", "With three times the starts, on the same potential, 1 of 119 states and 1 of 15 tops were new or over 0.05 eV lower."], "sites": [{"site_under_the_outermost_atoms_Å": 0.2, "the_guest_lies": "in the site", "formation_energy_eV": {"rev-vdW-DF2": -1.59, "RPBE": -1.64, "BEEF-vdW": -1.54, "r²SCAN+rVV10": -1.92, "range": "0.38 eV, 23% of their mean size", "signs": "agree"}, "energy_over_that_at_4.1_Å_eV": {"rev-vdW-DF2": -1.04, "RPBE": -1.02, "BEEF-vdW": -1.06, "r²SCAN+rVV10": -1.19, "range": "0.17 eV, 16% of their mean size", "signs": "agree"}, "in_rev-vdW-DF2": {"move_off_the_site_Å": 0.13, "height_over_the_clean_face's_outermost_atoms_Å": -0.07, "nearest_neighbours_Å": {"Al": [2.52, 2.52, 2.53, 2.53, 2.54, 2.54], "Co": [2.85, 2.86, 2.88, 2.88]}, "bader_charge_e": -2.45, "largest_move_of_a_film_atom_Å": 0.09, "it_and_its_neighbours_Å": "Pt 0.00 0.00 -0.07; Al 0.48 -1.36 -2.13; Al -0.48 1.36 -2.13; Al -1.45 -2.07 0.05; Al 1.45 2.07 0.05; Al -2.44 0.69 0.04; Al 2.44 -0.69 0.04; Co 0.95 -2.69 -0.19; Co -0.95 2.69 -0.19; Co -1.90 -0.67 -2.13; Co 1.90 0.67 -2.13"}}, {"site_under_the_outermost_atoms_Å": 2.1, "the_guest_lies": "in the site", "formation_energy_eV": {"rev-vdW-DF2": -0.81, "RPBE": -0.84, "BEEF-vdW": -0.71, "r²SCAN+rVV10": -1.0, "range": "0.29 eV, 35% of their mean size", "signs": "agree"}, "energy_over_that_at_4.1_Å_eV": {"rev-vdW-DF2": -0.26, "RPBE": -0.22, "BEEF-vdW": -0.24, "r²SCAN+rVV10": -0.27, "range": "0.05 eV, 20% of their mean size", "signs": "agree"}, "in_rev-vdW-DF2": {"move_off_the_site_Å": 0.04, "height_over_the_clean_face's_outermost_atoms_Å": -2.1, "nearest_neighbours_Å": {"Al": [2.53, 2.53, 2.53, 2.53, 2.54, 2.54, 2.69, 2.69], "Co": [2.78, 2.78, 2.84, 2.84, 2.85, 2.85]}, "bader_charge_e": -2.46, "largest_move_of_a_film_atom_Å": 0.17, "it_and_its_neighbours_Å": "Pt 0.00 0.00 -2.10; Al -1.45 -2.07 -2.09; Al 1.45 2.07 -2.09; Al -0.49 1.38 -4.17; Al 0.49 -1.38 -4.17; Al -2.44 0.69 -2.09; Al 2.44 -0.69 -2.09; Al 0.48 -1.38 0.16; Al -0.48 1.38 0.16; Co 1.89 0.66 -0.17; Co -1.89 -0.66 -0.17; Co -0.95 2.67 -2.12; Co 0.95 -2.67 -2.12; Co -1.89 -0.67 -4.13; Co 1.89 0.67 -4.13"}}, {"site_under_the_outermost_atoms_Å": 4.1, "the_guest_lies": "in the site", "formation_energy_eV": {"rev-vdW-DF2": -0.55, "RPBE": -0.62, "BEEF-vdW": -0.48, "r²SCAN+rVV10": -0.73, "range": "0.25 eV, 42% of their mean size", "signs": "agree"}, "in_rev-vdW-DF2": {"move_off_the_site_Å": 0.03, "height_over_the_clean_face's_outermost_atoms_Å": -4.11, "nearest_neighbours_Å": {"Al": [2.53, 2.53, 2.54, 2.54, 2.54, 2.54, 2.56, 2.56], "Co": [2.83, 2.83, 2.84, 2.84, 2.84, 2.84]}, "bader_charge_e": -2.67, "largest_move_of_a_film_atom_Å": 0.13, "it_and_its_neighbours_Å": "Pt 0.00 0.00 -4.11; Al 1.45 2.07 -4.10; Al -1.45 -2.07 -4.10; Al 2.44 -0.69 -4.10; Al -2.44 0.69 -4.10; Al -0.49 1.38 -6.19; Al 0.49 -1.38 -6.19; Al 0.49 -1.38 -2.00; Al -0.49 1.38 -2.00; Co 1.89 0.67 -2.11; Co -1.89 -0.67 -2.11; Co -0.95 2.67 -4.11; Co 0.95 -2.67 -4.11; Co 1.89 0.67 -6.12; Co -1.89 -0.67 -6.12"}}], "run_times": ["rev-vdW-DF2 single points on a crystal at several volumes in VASP, 3 runs (1 to 2 atoms): 338 to 432 s each on 16 vCPUs (AMD EPYC, Intel Xeon).", "RPBE single points on a crystal at several volumes in VASP, 3 runs (1 to 2 atoms): 21 to 76 s each on 16 vCPUs (AMD EPYC).", "BEEF-vdW single points on a crystal at several volumes in VASP, 3 runs (1 to 2 atoms): 388 to 467 s each on 16 vCPUs (AMD EPYC).", "r²SCAN+rVV10 single points on a crystal at several volumes in VASP, 3 runs (1 to 2 atoms): 83 to 214 s each on 16 vCPUs (AMD EPYC).", "a search with the learned potential PET-MAD, 4 runs (72 atoms): 38 to 66 s each on 16 vCPUs (AMD EPYC, Intel Xeon).", "rev-vdW-DF2 relaxation of a slab in VASP, with the learned potential PET-MAD choosing the steps, 5 runs (72 atoms): 522 to 911 s each on 16 vCPUs (AMD EPYC, Intel Xeon).", "rev-vdW-DF2 single point on a slab in VASP, with Bader's charges by critic2, 4 runs (72 atoms): 600 to 685 s each on 16 vCPUs (AMD EPYC).", "RPBE, BEEF-vdW and r²SCAN+rVV10 single points on a slab in VASP, 4 runs (72 atoms): 2,153 to 3,610 s each on 16 vCPUs (AMD EPYC, Intel Xeon).", "rev-vdW-DF2 test for spin in VASP, 4 runs (72 atoms): 2,751 to 9,202 s each on 16 vCPUs (AMD EPYC, Intel Xeon)."]}